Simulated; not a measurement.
{"formula": "BAs", "space_group": "F-43m", "property": "a dopant's or impurity's charge states, levels and formation energy", "of": {"defect": "Ta on B's site"}, "series": ["Guests on B's site in BAs (F-43m)", "Ta on B's site in different crystals"], "results": {"r²SCAN": {"method": {"name": "r²SCAN supercell at one k-point, searched from several starting structures in PBEsol, corrected for its size, and set against HSE06's band edges, with the energies of the states that are stable or nearly so from a larger supercell of 128 atoms at four k-points", "program": "VASP 6.6.1 for the supercells and the alignment of the band edges, and our DFT code for the host's permittivities, gap in HSE06 and competing phases, with our own scripts for the search, the relaxations and the size correction", "known_error": "As it's run here, against 33 measured levels of 4d and 5d metals on a site (21 in Si or Ge), this method was 0.18 eV off on average, or 14% of the gap (35% at worst), and mostly too high, where guessing mid-gap is 26% off. Any that it didn't find in the gap (5) count as at its edge. That passed our mark. The tests of the method as it's run here weren't blind: the calculation, and our rules for which values count, were refined after results on those cases had been seen, though nothing was fitted to them. Formation energies were checked only for 8 interstitial 3d metals in Si, and were 0.43 eV (16%) from measured ones on average, and mostly too low.", "formation_energies": "They are VASP's, all lowered by 0.10 eV, which is our DFT code's difference from it on single points at a charge of 0, each with its own elements. That is because VASP's PAW files here are lighter."}, "values": {"host_band_gap_in_HSE06_eV": 1.83, "stable_charges": [2, 1, 0, -1, -2], "transition_levels": [{"charges": "+2/+1", "above_valence_band_eV": 0.2, "below_conduction_band_eV": 1.63}, {"charges": "+1/0", "above_valence_band_eV": 0.77, "below_conduction_band_eV": 1.06}, {"charges": "0/-1", "above_valence_band_eV": 1.27, "below_conduction_band_eV": 0.55}, {"charges": "-1/-2", "above_valence_band_eV": 1.82, "below_conduction_band_eV": 0.01}], "formation_energy_with_fermi_level_at_valence_band_top_eV": {"+2": 5.65, "+1": 5.84, "0": 6.61, "-1": 7.89, "-2": 9.71, "-3": 12.49}, "formation_energy_with_fermi_level_in_mid_gap_eV": 6.61, "growth_for_these_energies": {"favours_the_defect": "most", "chemical_potentials_from_elements_at_0_K_eV": {"Ta": -1.83, "B": -0.24}, "in_equilibrium_with": ["the phases into which the crystal would decompose, in its place", "elemental As", "solid B₆As from the Materials Project", "solid Ta₅B₁₂ from our own calculations"]}, "unpaired_electrons": {"+2": 0, "+1": 1, "0": 0, "-1": 1, "-2": 0}, "capture_of_a_carrier": {"check_of_the_relaxation_energy": {"method": "r²SCAN in VASP, on its own structures, corrected for each cell's size", "in_the_first_supercell_at_one_k_point_eV": 0.09, "in_128_atoms_with_four_k_points_eV": 0.01, "note": "If the defect's level is nearly degenerate, those four can hide a real Jahn–Teller distortion, and that cell's value may itself be too low."}, "doubt": "In r²SCAN a larger supercell with four k-points makes the relaxation energy 89% lower. If the defect's level is nearly degenerate, those four can hide a real Jahn–Teller distortion, and that cell's value may itself be too low. Neither cell's value is known to be right. This capture's own is the first cell's, so it and the distance, Huang–Rhys factor, barrier and emission that go with it can't be trusted. The zero-phonon line doesn't depend on it.", "charge_before": 1, "captures": "electron", "zero_phonon_line_eV": 1.06, "relaxation_energy_eV": 0.09, "mean_phonon_energy_meV": 45, "huang_rhys_factor": null, "classical_barrier_to_nonradiative_capture_eV": null, "emission_peak_if_radiative_eV": null, "emission_width_at_300_K_eV": null}}, "bader_charges": {"method": "Bader's partition of r²SCAN's density in our DFT code, on VASP's structures and spins, in units of e. They are usually much smaller than formal charges.", "by_the_cell's_charge": {"+2": {"guest": 1.47, "atom_that_it_replaces": 0.21, "nearest_neighbours": [{"element": "B", "count": 3, "mean_charge": -0.21, "in_the_perfect_crystal": 0.21}, {"element": "As", "count": 6, "mean_charge": -0.26, "in_the_perfect_crystal": -0.21}]}, "+1": {"guest": 1.37, "atom_that_it_replaces": 0.21, "nearest_neighbours": [{"element": "B", "count": 3, "mean_charge": -0.19, "in_the_perfect_crystal": 0.21}, {"element": "As", "count": 6, "mean_charge": -0.28, "in_the_perfect_crystal": -0.21}]}, "0": {"guest": 1.27, "atom_that_it_replaces": 0.21, "nearest_neighbours": [{"element": "B", "count": 3, "mean_charge": -0.17, "in_the_perfect_crystal": 0.21}, {"element": "As", "count": 5, "mean_charge": -0.29, "in_the_perfect_crystal": -0.21}]}, "−1": {"guest": 1.19, "atom_that_it_replaces": 0.21, "nearest_neighbours": [{"element": "B", "count": 3, "mean_charge": -0.15, "in_the_perfect_crystal": 0.21}, {"element": "As", "count": 3, "mean_charge": -0.31, "in_the_perfect_crystal": -0.21}]}, "−2": {"guest": 1.13, "atom_that_it_replaces": 0.21, "nearest_neighbours": [{"element": "B", "count": 3, "mean_charge": -0.13, "in_the_perfect_crystal": 0.21}, {"element": "As", "count": 4, "mean_charge": -0.35, "in_the_perfect_crystal": -0.21}]}}}, "second_code": {"method": "Our DFT code repeated the stable states in r²SCAN as single points on VASP's structures and spins, with its own PAW files and its own energies of the elements. It then searched each for a lower electronic state, with the spin free and the atoms held. The structures, the band edges, any change in a larger supercell and any hydrogen-like estimate are taken from the first calculation, so those aren't checked.", "levels_above_valence_band": {"(+2/+1)": {"VASP_eV": 0.2, "dft_eV": 0.19, "difference_as_percent_of_the_gap": -0.2}, "(+1/0)": {"VASP_eV": 0.77, "dft_eV": 0.76, "difference_as_percent_of_the_gap": -0.4}, "(0/−1)": {"VASP_eV": 1.27, "dft_eV": 1.26, "difference_as_percent_of_the_gap": -0.8}, "(−1/−2)": {"VASP_eV": 1.82, "dft_eV": 1.8, "difference_as_percent_of_the_gap": -1.3}}, "formation_energy_from_the_elements_in_mid_gap": {"VASP_eV": 5.13, "dft_eV": 5.03, "difference_as_percent": -2.0}, "search_by_charge": {"+2": "It found no state more than 0.05 eV lower.", "+1": "It found no state more than 0.05 eV lower.", "0": "It found no state more than 0.05 eV lower.", "−1": "It found no state more than 0.05 eV lower.", "−2": "It found no state more than 0.05 eV lower."}}, "g0w0": {"method": "Our DFT code ran G₀W₀ from r²SCAN, without spin–orbit coupling, on the host's own cell, with a k-mesh of 5×5×5, and on the defect's closed shells, with the supercell's 54 sites and one k-point. A closed shell's quasiparticle gives the level with the atoms held, and our own code corrects that for the cell's size, taking its charge as a point. VASP's energy of the relaxation that follows is added where an electron leaves, and subtracted where one arrives. A level that takes several electrons at once is the mean of its steps. These levels weren't converged in the cell's size or checked against measurements, and a d or f level can depend strongly on the functional from which G₀W₀ starts.", "host's_gap_eV": 2.01, "levels": {"(+2/+1)": {"r²SCAN's_level_as_percent_of_HSE06's_gap": 11, "G₀W₀'s_level_above_its_valence_band_eV": 0.16, "as_percent_of_its_gap": 8, "steps": [{"from_charge": 2, "to_charge": 1, "G₀W₀'s_level_with_the_atoms_held_eV": 0.2, "r²SCAN's_relaxation_energy_eV": 0.07, "change_in_a_larger_supercell_eV": 0.04}]}, "(+1/0)": {"r²SCAN's_level_as_percent_of_HSE06's_gap": 42, "G₀W₀'s_level_above_its_valence_band_eV": 1.01, "as_percent_of_its_gap": 50, "steps": [{"from_charge": 0, "to_charge": 1, "G₀W₀'s_level_with_the_atoms_held_eV": 0.83, "r²SCAN's_relaxation_energy_eV": 0.1, "change_in_a_larger_supercell_eV": 0.07}]}, "(0/−1)": {"r²SCAN's_level_as_percent_of_HSE06's_gap": 70, "G₀W₀'s_level_above_its_valence_band_eV": 1.32, "as_percent_of_its_gap": 66, "steps": [{"from_charge": 0, "to_charge": -1, "G₀W₀'s_level_with_the_atoms_held_eV": 1.55, "r²SCAN's_relaxation_energy_eV": 0.05, "change_in_a_larger_supercell_eV": -0.18}]}, "(−1/−2)": {"r²SCAN's_level_as_percent_of_HSE06's_gap": 100, "G₀W₀'s_level_above_its_valence_band_eV": 2.1, "as_percent_of_its_gap": 104, "steps": [{"from_charge": -2, "to_charge": -1, "G₀W₀'s_level_with_the_atoms_held_eV": 2.15, "r²SCAN's_relaxation_energy_eV": 0.05, "change_in_a_larger_supercell_eV": -0.11}]}}}}, "HSE06": {"method": {"name": "HSE06 supercell at one k-point, with the atoms relaxed from where r²SCAN left them after a search in PBEsol, and corrected for its size, with r²SCAN's changes of energy in a larger supercell of 128 atoms at four k-points", "program": "Our DFT code, after the semilocal runs in VASP 6.6.1, with our own scripts for the search, the relaxations and the size correction", "known_error": "As it's run here, against 33 measured levels of 4d and 5d metals on a site (21 in Si or Ge), this method was 0.12 eV off on average, or 10% of the gap (32% at worst), and mostly too high, where guessing mid-gap is 26% off. Any that it didn't find in the gap (6) count as at its edge. That passed our mark. The tests of the method as it's run here weren't blind: the calculation, and our rules for which values count, were refined after results on those cases had been seen, though nothing was fitted to them."}, "values": {"host_band_gap_eV": 1.83, "stable_charges": [2, 1, 0, -1, -2], "transition_levels": [{"charges": "+2/+1", "above_valence_band_eV": 0.17, "below_conduction_band_eV": 1.66}, {"charges": "+1/0", "above_valence_band_eV": 0.75, "below_conduction_band_eV": 1.08}, {"charges": "0/-1", "above_valence_band_eV": 1.26, "below_conduction_band_eV": 0.57}, {"charges": "-1/-2", "above_valence_band_eV": 1.7, "below_conduction_band_eV": 0.13}], "capture_of_a_carrier": {"check_of_the_relaxation_energy": {"method": "r²SCAN in VASP, on its own structures, corrected for each cell's size", "in_the_first_supercell_at_one_k_point_eV": 0.09, "in_128_atoms_with_four_k_points_eV": 0.01, "note": "If the defect's level is nearly degenerate, those four can hide a real Jahn–Teller distortion, and that cell's value may itself be too low."}, "doubt": "In r²SCAN a larger supercell with four k-points makes the relaxation energy 89% lower. If the defect's level is nearly degenerate, those four can hide a real Jahn–Teller distortion, and that cell's value may itself be too low. Neither cell's value is known to be right. This capture's own is the first cell's, so it and the distance, Huang–Rhys factor, barrier and emission that go with it can't be trusted. The zero-phonon line doesn't depend on it.", "charge_before": 1, "captures": "electron", "zero_phonon_line_eV": 1.08, "relaxation_energy_eV": 0.08, "mean_phonon_energy_meV": null, "huang_rhys_factor": null, "classical_barrier_to_nonradiative_capture_eV": null, "emission_peak_if_radiative_eV": null, "emission_width_at_300_K_eV": null}}}, "DD-RSH-CAM": {"method": {"name": "DD-RSH-CAM supercell at one k-point, with the atoms relaxed from where r²SCAN left them after a search in PBEsol, and corrected for its size, with r²SCAN's changes of energy in a larger supercell of 128 atoms at four k-points", "program": "Our DFT code, after the semilocal runs in VASP 6.6.1, with our own scripts for the search, the relaxations and the size correction", "known_error": "As it's run here, against 31 measured levels of 4d and 5d metals on a site (21 in Si or Ge), this method was 0.17 eV off on average, or 13% of the gap (32% at worst), and mostly too high, where guessing mid-gap is 25% off. Any that it didn't find in the gap (6) count as at its edge. That passed our mark. It gave no value for 2 more. The tests of the method as it's run here weren't blind: the calculation, and our rules for which values count, were refined after results on those cases had been seen, though nothing was fitted to them."}, "values": {"host_band_gap_eV": 1.79, "stable_charges": [2, 1, 0, -1, -2], "transition_levels": [{"charges": "+2/+1", "above_valence_band_eV": 0.16, "below_conduction_band_eV": 1.63}, {"charges": "+1/0", "above_valence_band_eV": 0.73, "below_conduction_band_eV": 1.06}, {"charges": "0/-1", "above_valence_band_eV": 1.24, "below_conduction_band_eV": 0.56}, {"charges": "-1/-2", "above_valence_band_eV": 1.76, "below_conduction_band_eV": 0.04}], "capture_of_a_carrier": {"check_of_the_relaxation_energy": {"method": "r²SCAN in VASP, on its own structures, corrected for each cell's size", "in_the_first_supercell_at_one_k_point_eV": 0.09, "in_128_atoms_with_four_k_points_eV": 0.01, "note": "If the defect's level is nearly degenerate, those four can hide a real Jahn–Teller distortion, and that cell's value may itself be too low."}, "doubt": "In r²SCAN a larger supercell with four k-points makes the relaxation energy 89% lower. If the defect's level is nearly degenerate, those four can hide a real Jahn–Teller distortion, and that cell's value may itself be too low. Neither cell's value is known to be right. This capture's own is the first cell's, so it and the distance, Huang–Rhys factor, barrier and emission that go with it can't be trusted. The zero-phonon line doesn't depend on it.", "charge_before": 1, "captures": "electron", "zero_phonon_line_eV": 1.06, "relaxation_energy_eV": 0.08, "mean_phonon_energy_meV": null, "huang_rhys_factor": null, "classical_barrier_to_nonradiative_capture_eV": null, "emission_peak_if_radiative_eV": null, "emission_width_at_300_K_eV": null}}}}, "agreement": "The functionals r²SCAN, HSE06 and DD-RSH-CAM agree that this defect can turn positive (a donor level) or negative (an acceptor level), and that it is stable at a charge of +2, +1, 0, −1 and −2. A level counts here however deep it is, and needn't dope the crystal. Of the levels that can be compared, (−1/−2) differs most: r²SCAN, HSE06 and DD-RSH-CAM put it 99%, 93% and 98% of the way up their gaps, and differ by 6% of the gap. These results aren't independent: the hybrids start from r²SCAN's structures and spins, or from each other's, and try no other charge, and r²SCAN takes HSE06's band edges.", "formation_energy_from_the_elements_in_mid_gap": {"about": "The guest comes from its element at 0 K, and any atom that it replaces returns to its own, so no compound limits their chemical potentials. The Fermi level is in the middle of HSE06's gap, and each method has its own lowest charge there. The elements have r²SCAN's structures and magnetic orders in each method, but for weak moments and moves worth under 0.05 eV, and any change that r²SCAN found in a larger supercell is added in each. Unless it's noted otherwise, the r²SCAN and rev-vdW-DF2 values are VASP's, shifted by our DFT code's difference from it on single points in r²SCAN. The HSE06 value comes from the same code and supercells as its levels, with no dispersion forces. The rev-vdW-DF2 value comes from single points in VASP on r²SCAN's structures and spins, at each charge within 0.5 eV of the lowest in r²SCAN. HSE06's and rev-vdW-DF2's formation energies haven't been checked against measurements. HSE06's value rests on elemental Ta, and a hybrid is poorly suited to a metal with partly filled d bands.", "r²SCAN": {"program": "VASP, shifted towards our DFT code", "charge": 0, "energy_eV": 5.03}, "HSE06": {"program": "our DFT code", "charge": 0, "energy_eV": 5.12, "by_charge_with_fermi_level_at_valence_band_top_eV": {"+2": 4.2, "+1": 4.38, "0": 5.12, "−1": 6.38, "−2": 8.08}}, "rev-vdW-DF2": {"program": "VASP, shifted towards our DFT code", "charge": 0, "energy_eV": 4.73}, "agreement": {"on_the_sign": "they agree", "spread_eV": 0.39, "spread_as_percent_of_the_mean_size": 8}}, "explaining_quantities": {"about": "These are for the first supercell, and the charges that came out stable, except those whose energy is only an estimate. Each functional relaxes from the last one's structure, and stops once it's predicted to gain under 8 meV more (16 in r²SCAN, after its first step), so distances may be a few hundredths of an Å off its own minimum, or still the last one's. One k-point can split bonds that should be equal, by as much as 6% for a soft centre in a narrow gap, and so a splitting of that size doesn't show a real distortion. A guest's move off its site may be false too. Orbitals are Kohn–Sham ones at the supercell's one k-point, which misses the band edges, and count from that functional's own valence-band top with no correction for the cell's charge, so they aren't transition levels. The nearest atoms needn't all be bonded.", "host_band_edges_on_r²SCAN's_structure_with_the_mean_potentials_aligned": {"r²SCAN": {"valence_band_top_eV": 0.0, "conduction_band_bottom_eV": 1.37}, "HSE06": {"valence_band_top_eV": -0.3, "conduction_band_bottom_eV": 1.52}}, "host_static_permittivity_in_r²SCAN_principal_values": [9.4, 9.4, 9.4], "r²SCAN": {"moments_and_shares": "within VASP's atomic spheres", "nearest_atoms_of_the_replaced_atom_Å": {"As": [2.07, 2.07, 2.08, 2.08]}, "by_charge": {"+2": {"nearest_atoms_Å": {"B": [2.18, 2.2, 2.21], "As": [2.45, 2.46, 2.47, 2.62, 2.63, 2.64]}, "guest_off_its_site_Å": 1.95, "largest_move_of_a_host_atom_Å": 0.17, "the_cell's_moment_μB": 0, "highest_filled_orbital": {"eV": -0.17, "percent_on_the_guest": 27}, "lowest_empty_orbital": {"eV": 0.45, "percent_on_the_guest": 34}}, "+1": {"nearest_atoms_Å": {"B": [2.16, 2.17, 2.21], "As": [2.47, 2.47, 2.48, 2.6, 2.6, 2.63]}, "guest_off_its_site_Å": 1.98, "largest_move_of_a_host_atom_Å": 0.22, "the_cell's_moment_μB": 1, "moment_on_the_guest_μB": 0.29, "highest_filled_orbital": {"eV": 0.31, "percent_on_the_guest": 31}, "lowest_empty_orbital": {"eV": 0.66, "percent_on_the_guest": 33}}, "0": {"nearest_atoms_Å": {"B": [2.13, 2.15, 2.25], "As": [2.45, 2.49, 2.5, 2.58, 2.58, 2.64]}, "guest_off_its_site_Å": 2.01, "largest_move_of_a_host_atom_Å": 0.27, "the_cell's_moment_μB": 0, "highest_filled_orbital": {"eV": 0.49, "percent_on_the_guest": 31}, "lowest_empty_orbital": {"eV": 1.03, "percent_on_the_guest": 30}}, "-1": {"nearest_atoms_Å": {"B": [2.13, 2.13, 2.24], "As": [2.46, 2.48, 2.49, 2.6, 2.6, 2.62]}, "guest_off_its_site_Å": 2.01, "largest_move_of_a_host_atom_Å": 0.25, "the_cell's_moment_μB": 1, "moment_on_the_guest_μB": 0.23, "highest_filled_orbital": {"eV": 0.94, "percent_on_the_guest": 28}, "lowest_empty_orbital": {"eV": 1.24, "percent_on_the_guest": 28}}, "-2": {"nearest_atoms_Å": {"B": [2.11, 2.13, 2.28], "As": [2.46, 2.5, 2.51, 2.56, 2.59, 2.6]}, "guest_off_its_site_Å": 2.05, "largest_move_of_a_host_atom_Å": 0.26, "the_cell's_moment_μB": 0, "highest_filled_orbital": {"eV": 1.03, "percent_on_the_guest": 26}, "lowest_empty_orbital": {"eV": 1.64, "percent_on_the_guest": 26}}}}, "HSE06": {"moments_and_shares": "Hirshfeld's and Voronoi's, in our DFT code", "nearest_atoms_of_the_replaced_atom_Å": {"As": [2.07, 2.07, 2.08, 2.08]}, "by_charge": {"+2": {"nearest_atoms_Å": {"B": [2.17, 2.19, 2.2], "As": [2.46, 2.46, 2.47, 2.61, 2.62, 2.63]}, "guest_off_its_site_Å": 1.96, "largest_move_of_a_host_atom_Å": 0.17, "the_cell's_moment_μB": 0, "highest_filled_orbital": {"eV": -0.21, "percent_on_the_guest": 19}, "lowest_empty_orbital": {"eV": 0.94, "percent_on_the_guest": 21}}, "+1": {"nearest_atoms_Å": {"B": [2.16, 2.17, 2.2], "As": [2.46, 2.47, 2.48, 2.59, 2.6, 2.62]}, "guest_off_its_site_Å": 2.0, "largest_move_of_a_host_atom_Å": 0.2, "the_cell's_moment_μB": 1, "moment_on_the_guest_μB": 0.31, "highest_filled_orbital": {"eV": 0.38, "percent_on_the_guest": 20}, "lowest_empty_orbital": {"eV": 1.14, "percent_on_the_guest": 20}}, "0": {"nearest_atoms_Å": {"B": [2.12, 2.14, 2.24], "As": [2.46, 2.49, 2.5, 2.57, 2.57, 2.62]}, "guest_off_its_site_Å": 2.04, "largest_move_of_a_host_atom_Å": 0.25, "the_cell's_moment_μB": 0, "highest_filled_orbital": {"eV": 0.55, "percent_on_the_guest": 19}, "lowest_empty_orbital": {"eV": 1.5, "percent_on_the_guest": 17}}, "-1": {"nearest_atoms_Å": {"B": [2.12, 2.13, 2.24], "As": [2.46, 2.48, 2.49, 2.58, 2.58, 2.61]}, "guest_off_its_site_Å": 2.03, "largest_move_of_a_host_atom_Å": 0.24, "the_cell's_moment_μB": 1, "moment_on_the_guest_μB": 0.24, "highest_filled_orbital": {"eV": 1.03, "percent_on_the_guest": 17}, "lowest_empty_orbital": {"eV": 1.7, "percent_on_the_guest": 15}}, "-2": {"nearest_atoms_Å": {"B": [2.13, 2.15, 2.34], "As": [2.47, 2.52, 2.53, 2.53, 2.54, 2.58]}, "guest_off_its_site_Å": 2.09, "largest_move_of_a_host_atom_Å": 0.32, "the_cell's_moment_μB": 0, "highest_filled_orbital": {"eV": 0.95, "percent_on_the_guest": 16}, "lowest_empty_orbital": {"eV": 2.04, "percent_on_the_guest": 16}}}}, "DD-RSH-CAM": {"moments_and_shares": "Hirshfeld's and Voronoi's, in our DFT code", "nearest_atoms_of_the_replaced_atom_Å": {"As": [2.07, 2.07, 2.08, 2.08]}, "by_charge": {"+2": {"nearest_atoms_Å": {"B": [2.17, 2.19, 2.2], "As": [2.46, 2.47, 2.47, 2.61, 2.61, 2.63]}, "guest_off_its_site_Å": 1.97, "largest_move_of_a_host_atom_Å": 0.17, "the_cell's_moment_μB": 0, "highest_filled_orbital": {"eV": -0.24, "percent_on_the_guest": 19}, "lowest_empty_orbital": {"eV": 0.97, "percent_on_the_guest": 20}}, "+1": {"nearest_atoms_Å": {"B": [2.16, 2.17, 2.2], "As": [2.46, 2.48, 2.48, 2.59, 2.59, 2.62]}, "guest_off_its_site_Å": 2.01, "largest_move_of_a_host_atom_Å": 0.21, "the_cell's_moment_μB": 1, "moment_on_the_guest_μB": 0.31, "highest_filled_orbital": {"eV": 0.33, "percent_on_the_guest": 19}, "lowest_empty_orbital": {"eV": 1.16, "percent_on_the_guest": 19}}, "0": {"nearest_atoms_Å": {"B": [2.12, 2.14, 2.24], "As": [2.46, 2.49, 2.5, 2.57, 2.57, 2.62]}, "guest_off_its_site_Å": 2.04, "largest_move_of_a_host_atom_Å": 0.26, "the_cell's_moment_μB": 0, "highest_filled_orbital": {"eV": 0.49, "percent_on_the_guest": 18}, "lowest_empty_orbital": {"eV": 1.52, "percent_on_the_guest": 16}}, "-1": {"nearest_atoms_Å": {"B": [2.12, 2.13, 2.23], "As": [2.46, 2.48, 2.49, 2.58, 2.58, 2.61]}, "guest_off_its_site_Å": 2.03, "largest_move_of_a_host_atom_Å": 0.25, "the_cell's_moment_μB": 1, "moment_on_the_guest_μB": 0.23, "highest_filled_orbital": {"eV": 0.96, "percent_on_the_guest": 16}, "lowest_empty_orbital": {"eV": 1.71, "percent_on_the_guest": 15}}, "-2": {"nearest_atoms_Å": {"B": [2.11, 2.14, 2.28], "As": [2.46, 2.5, 2.52, 2.54, 2.57, 2.59]}, "guest_off_its_site_Å": 2.07, "largest_move_of_a_host_atom_Å": 0.26, "the_cell's_moment_μB": 0, "highest_filled_orbital": {"eV": 1.02, "percent_on_the_guest": 14}, "lowest_empty_orbital": {"eV": 2.08, "percent_on_the_guest": 14}}}}}, "structure": {"host": {"relaxed_in": "r²SCAN", "relaxed_by": "our DFT code", "cell": {"a": 4.784}, "sites": [["B", "4a", 0, 0, 0], ["As", "4c", 0.25, 0.25, 0.25]], "starting_structure": "a measured one from the Crystallography Open Database"}, "defect_in_r²SCAN": {"supercell_vectors_Å": [[-7.177, 0.0, 7.177], [0.0, 7.177, 7.177], [-7.177, 7.177, 0.0]], "the_16_nearest_atoms_from_the_guest_by_charge_Å": {"+2": [["B", 1.33, 1.31, 1.13], ["B", 1.32, -1.13, -1.35], ["B", -1.14, 1.31, -1.36], ["As", -2.45, 0.02, -0.01], ["As", 0.01, -2.46, 0.0], ["As", 0.03, 0.02, 2.47], ["As", 0.08, 2.62, -0.09], ["As", 2.63, 0.08, -0.09], ["As", 0.08, 0.08, -2.64], ["B", -3.54, 1.29, 1.14], ["B", -3.54, -1.14, -1.28], ["B", -1.13, -3.55, -1.27], ["B", 1.29, -3.54, 1.14], ["B", -1.13, 1.29, 3.55], ["B", 1.29, -1.14, 3.55], ["As", -2.31, -2.32, 2.31]], "+1": [["B", 1.27, -1.14, -1.33], ["B", -1.17, 1.26, -1.33], ["B", 1.33, 1.32, 1.17], ["As", 0.05, 0.04, 2.47], ["As", -2.47, -0.04, 0.05], ["As", -0.06, -2.47, 0.08], ["As", 0.08, 2.6, -0.05], ["As", 2.6, 0.08, -0.04], ["As", 0.05, 0.06, -2.63], ["B", -1.16, -3.56, -1.24], ["B", -3.56, 1.26, 1.16], ["B", 1.26, -3.56, 1.16], ["B", -3.56, -1.16, -1.24], ["B", -1.14, 1.27, 3.57], ["B", 1.27, -1.14, 3.57], ["As", -2.32, -2.33, 2.29]], "0": [["B", 1.19, -1.15, -1.34], ["B", -1.2, 1.19, -1.33], ["B", 1.34, 1.33, 1.21], ["As", 0.05, 0.06, 2.45], ["As", -0.13, -2.48, 0.14], ["As", -2.49, -0.09, 0.1], ["As", 0.08, 2.58, 0.01], ["As", 2.58, 0.09, 0.02], ["As", 0.02, 0.03, -2.64], ["B", 1.23, -3.57, 1.17], ["B", -1.18, -3.57, -1.21], ["B", 1.25, -1.14, 3.58], ["B", -3.57, 1.24, 1.17], ["B", -1.15, 1.25, 3.58], ["B", -3.58, -1.17, -1.22], ["As", -2.33, -2.33, 2.28]], "-1": [["B", 1.23, -1.14, -1.31], ["B", -1.19, 1.2, -1.3], ["B", 1.33, 1.33, 1.21], ["As", 0.02, 0.03, 2.46], ["As", -0.11, -2.47, 0.13], ["As", -2.48, -0.07, 0.08], ["As", 0.1, 2.6, 0.01], ["As", 2.6, 0.09, 0.0], ["As", 0.03, 0.03, -2.62], ["B", -1.16, -3.56, -1.21], ["B", 1.24, -3.56, 1.17], ["B", -3.57, -1.15, -1.22], ["B", -3.56, 1.25, 1.17], ["B", 1.26, -1.13, 3.59], ["B", -1.14, 1.26, 3.59], ["As", -2.31, -2.32, 2.3]], "-2": [["B", 1.18, -1.23, -1.25], ["B", -1.32, 1.04, -1.3], ["B", 1.38, 1.32, 1.24], ["As", -0.03, -0.05, 2.46], ["As", -2.5, -0.08, 0.02], ["As", -0.09, -2.51, 0.1], ["As", 0.2, 2.55, 0.08], ["As", -0.01, -0.03, -2.59], ["As", 2.6, 0.1, 0.04], ["B", -3.57, 1.2, 1.18], ["B", -1.16, -3.6, -1.19], ["B", -1.15, 3.6, 1.2], ["B", -1.15, 1.2, 3.6], ["B", -3.58, -1.22, -1.2], ["B", 1.24, -1.18, 3.6], ["B", 1.24, -3.6, 1.18]]}}}, "notes": {"on all the methods": ["Charges from +2 to −4 were calculated, in a supercell of 54 atoms whose images lie 10.1 Å apart. There, at one mean-value k-point, away from Γ, VASP relaxed 102 defect structures with PBEsol, and then, with r²SCAN, the best at each charge that the defect held. A relaxation stops, often at its first step in the second functional, once it is predicted to gain under 4 meV more in the first or 8 meV in the second (16 after its first step), and that gain is counted. One that runs out of steps may have up to 50 meV left. The size correction (after Kumagai and Oba) uses a static permittivity of 9.4. Of the structures in PBEsol, 60 began from random distortions, at charges of +2, +1, 0, −1 and −2. Where PBEsol left other forms near the best there, the lowest few were relaxed in r²SCAN too. Last, two in PBEsol began from the best structure of a nearby charge. That stage found no clearly lower state that is counted. Since the first supercell's size can decide between close structures, one more of them, at a charge of +2, was relaxed in r²SCAN in a larger one too. For the charge +2 such a structure lies 0.20 eV (11% of HSE06's gap) below the earlier choice there, and about level with it in the first supercell. It takes that one's place in both cells. A structure that was replaced didn't go on to the hybrids, in which it could be the lower.", "Only the nearest neighbours are listed, so longer bonds may be left out.", "Every value leaves out spin–orbit coupling, which in r²SCAN narrows the host's gap by 0.07 eV (5%). It is strong in the 5d shell of Ta, so any level or spin that involves that shell is less sure.", "The host was relaxed with its symmetry kept. On a coarser k-mesh that both codes took, VASP's gap with the supercell's PAW files differs from our DFT code's in HSE06 by +0.004 eV (+0.2%), and in DD-RSH-CAM by +0.047 eV (+2.6%). The conduction-band bottom is set by our DFT code's gap, so depths below it from VASP's cells would change by as much against VASP's own.", "DD-RSH-CAM's share of exact exchange comes from the electronic permittivity in r²SCAN, and wasn't made self-consistent. Fitted to the screening in the random-phase approximation on r²SCAN's bands, its inverse range is 1.37 Å⁻¹.", "The search can still miss a lower structure. In 91 settled defects of a random sample, twelve further random starting structures at each charge that they held lowered the least energy at some Fermi level by over 0.1 eV in 11, in r²SCAN's first supercell. The median of those falls was 0.4 eV (17% of the gap), and the largest 1.9 eV. Counting unstable charges too, 27 of 424 states fell by over 0.1 eV. This record's values include no such further random structures.", "To scale any error here, 0.1 eV is 5.5% of this crystal's gap in HSE06. The tests and other runs of ours that the methods' notes cite mostly used earlier builds of the programs."], "on r²SCAN": ["Aligned by the mean electrostatic potential, HSE06's valence-band top lies 0.30 eV below r²SCAN's, and its conduction-band bottom 0.15 eV above r²SCAN's, whose gap is 1.37 eV with the supercell's settings. Unless it is said below, a deep level stays put while those edges move, so its depth changes by that edge's shift.", "With r²SCAN, VASP also relaxed the states that are stable or nearly so in a larger supercell, of 128 atoms whose images lie 13.5 Å apart, and corrected them likewise. That changed their energies by −0.06 eV at +2, −0.02 eV at +1, +0.05 eV at 0, −0.13 eV at −1 and −0.23 eV at −2. In that cell they and the perfect crystal were last relaxed with four k-points in place of one, which by itself changed their energies by up to 0.16 eV. The results include those changes, while the structures and the relaxation that follows a capture are the first cell's. Any other charge takes the change of the nearest one that was repeated, or of that one's earlier structure where the larger cell chose another. Counting from the valence-band top, and with the structures that the larger cell chose, the first cell alone gave (+2/+1) at 0.16 eV; (+1/0) at 0.70 eV; (0/−1) at 1.46 eV. A still larger cell might move (0/−1) and (−1/−2) by up to as much again, either way.", "At a charge of +2, it has 3 B at 2.19 Å and 6 As at 2.45 to 2.64 Å, where B had 4 As at 2.07 Å (of which 1 As is now 4.00 Å away), and lies 1.9 Å off the site. At a charge of +1, with one unpaired electron and 42% of the atoms' spin on one Ta, it has 3 B at 2.16 to 2.21 Å and 6 As at 2.47 to 2.63 Å, where B had 4 As at 2.07 Å (of which 1 As is now 4.00 Å away), and lies 2.0 Å off the site. At a charge of 0, it has 3 B at 2.13 to 2.25 Å and 5 As at 2.45 to 2.58 Å, where B had 4 As at 2.07 Å (of which 1 As is now 4.01 Å away), and lies 2.0 Å off the site. At a charge of −1, with one unpaired electron and 35% of the atoms' spin on one Ta, it has 3 B at 2.13 to 2.24 Å and 3 As at 2.46 to 2.49 Å, where B had 4 As at 2.07 Å (of which 1 As is now 4.00 Å away), and lies 2.0 Å off the site. At a charge of −2, it has 3 B at 2.11 to 2.28 Å and 4 As at 2.46 to 2.56 Å, where B had 4 As at 2.07 Å (of which 1 As is now 4.04 Å away), and lies 2.0 Å off the site.", "These energies put the crystal 23 meV per atom above its competing phases of other formulas, which is within the functional's error, so it is taken as level with them, which narrows the chemical potentials' range or fixes them.", "At a charge of +1 the defect can capture an electron from the conduction-band bottom, which frees 1.06 eV. The atoms then move, by 1.3 amu^½ Å in mass-weighted distance, and give 0.09 eV to phonons. By the forces that set off that motion, the phonons' mean energy is 45 meV. Any error in HSE06's gap passes into these energies. This isn't the light of a transition within Ta's own d or f shells, which wasn't calculated. In our tests of an earlier version of this method in GaN, emission peaks were 0.15 to 0.9 eV too low, or 4 to 26% of its gap. In r²SCAN a larger supercell with four k-points makes the relaxation energy 89% lower. If the defect's level is nearly degenerate, those four can hide a real Jahn–Teller distortion, and that cell's value may itself be too low. Neither cell's value is known to be right. This capture's own is the first cell's, so it and the distance, Huang–Rhys factor, barrier and emission that go with it can't be trusted. The zero-phonon line doesn't depend on it.", "Where Ta has a partly filled d or f shell, its levels are less sure, since r²SCAN misplaces such a shell. That near the valence-band top, and at so high a charge, (+2/+1) may not lie in the gap at all, given the error of the correction for the cell's size. That near the conduction-band bottom, and at so high a charge, (−1/−2) may not lie in the gap at all, given the error of the correction for the cell's size.", "With the Fermi level at the valence-band top, the formation energy is 15.76 eV at a charge of −4. By these runs that charge is never stable, and in a larger cell the defect may not keep it.", "At a charge of −3, where it isn't stable, the last carriers may be the band's own, which only so small a cell holds near the defect. The size correction reaches 1.7 eV in the first supercell, so the energy at a charge of −3 is less sure. The level (+2/+1) lies inside r²SCAN's own valence band, and would leave the gap if it moved with that edge to HSE06's. The level (−1/−2) lies inside r²SCAN's own conduction band, and would leave the gap if it moved with that edge to HSE06's.", "The chemical potentials rest on energies at 0 K in r²SCAN, by our DFT code, of the elements, the host and any competing phases, each relaxed within its symmetry and searched for lower magnetic states in small cells. Those phases were picked from lists of known and predicted crystals by earlier calculations and learned potentials' estimates, so one may have been missed. Unmeasured cells that seem to be only the host with a little of the guest weren't counted.", "The potentials depend on a compound of which our lists have no measured structure. If it isn't really so stable, the defect would usually cost less.", "At a charge of +1, 0, −1 and −2 it has moved so far that it is really an interstitial beside a vacancy."], "on HSE06": ["Our DFT code then relaxed the perfect cell and nine of the defect's structures in HSE06, on the same lattice. The perfect cell's atoms hardly moved. The valence-band top is the perfect cell's highest level, moved by HSE06's step from its k-point to the true top, and the gap of 1.8 eV is HSE06's by our DFT code.", "At each structure's end our DFT code searched for a lower electronic state, with the net spin free. The atoms were held in that search, so it can miss a state that is lower only once they have moved. For the states that count it found none more than 0.03 eV lower.", "With r²SCAN, VASP also relaxed the states that are stable or nearly so in a larger supercell, of 128 atoms whose images lie 13.5 Å apart, and corrected them likewise. That changed their energies by −0.06 eV at +2, −0.02 eV at +1, +0.05 eV at 0, −0.13 eV at −1 and −0.23 eV at −2. In that cell they and the perfect crystal were last relaxed with four k-points in place of one, which by itself changed their energies by up to 0.16 eV. HSE06 wasn't run in that cell, and its energies at those charges are given the same changes. A still larger cell might move a level by up to as much again, either way. Any other charge takes the change of the nearest one that was repeated, or of that one's earlier structure where the larger cell chose another.", "As the Fermi level rises through the gap, the defect's charge goes from +2 to +1, then 0, then −1, then −2. (+2/+1) lies 0.17 eV above the valence-band top and 1.66 eV below the conduction-band bottom. (+1/0) lies 0.75 eV above the valence-band top and 1.08 eV below the conduction-band bottom. (0/−1) lies 1.26 eV above the valence-band top and 0.57 eV below the conduction-band bottom. (−1/−2) lies 1.70 eV above the valence-band top and 0.13 eV below the conduction-band bottom.", "Counting from the valence-band top, the study from r²SCAN's energies, in the same gap, has (+2/+1) at 0.20 eV; (+1/0) at 0.77 eV; (0/−1) at 1.28 eV; (−1/−2) at 1.82 eV.", "At a charge of +2, it has 3 B at 2.17 to 2.20 Å and 6 As at 2.46 to 2.63 Å, where B had 4 As at 2.07 Å (of which 1 As is now 4.01 Å away), and lies 2.0 Å off the site. At a charge of +1, with one unpaired electron and 31% of the atoms' spin on one Ta, it has 3 B at 2.16 to 2.20 Å and 6 As at 2.46 to 2.62 Å, where B had 4 As at 2.07 Å (of which 1 As is now 4.01 Å away), and lies 2.0 Å off the site. At a charge of 0, it has 3 B at 2.12 to 2.24 Å and 5 As at 2.46 to 2.57 Å, where B had 4 As at 2.07 Å (of which 1 As is now 4.02 Å away), and lies 2.0 Å off the site. At a charge of −1, with one unpaired electron, it has 3 B at 2.12 to 2.24 Å and 5 As at 2.46 to 2.58 Å, where B had 4 As at 2.07 Å (of which 1 As is now 4.01 Å away), and lies 2.0 Å off the site. At a charge of −2, it has 3 B at 2.13 to 2.34 Å and 6 As at 2.47 to 2.58 Å, where B had 4 As at 2.07 Å (of which 1 As is now 4.06 Å away), and lies 2.1 Å off the site.", "The defect's own relaxation in HSE06 gained 0.01 eV at +2, 0.01 eV at +1, 0.01 eV at 0, 0.01 eV at −1, 0.10 eV at −2, 0.02 eV at −3 and 0.02 eV at −4.", "At a charge of +1 the defect can capture an electron from the conduction-band bottom, which frees 1.08 eV. The atoms then move, by 1.3 amu^½ Å in mass-weighted distance, and give 0.08 eV to phonons. They relax too little within the cell for the phonons' energy to be told from noise. Any error in HSE06's gap passes into these energies. This isn't the light of a transition within Ta's own d or f shells, which wasn't calculated. This hybrid's light, as it's calculated here, wasn't checked against measurement. In r²SCAN a larger supercell with four k-points makes the relaxation energy 89% lower. If the defect's level is nearly degenerate, those four can hide a real Jahn–Teller distortion, and that cell's value may itself be too low. Neither cell's value is known to be right. This capture's own is the first cell's, so it and the distance, Huang–Rhys factor, barrier and emission that go with it can't be trusted. The zero-phonon line doesn't depend on it.", "Where Ta has a partly filled d or f shell, its levels are less sure, since its starting structures and spins come from semilocal functionals, and a hybrid too can misplace such a shell. That near the valence-band top, and at so high a charge, (+2/+1) may not lie in the gap at all, given the error of the correction for the cell's size. That near the conduction-band bottom, and at so high a charge, (−1/−2) may not lie in the gap at all, given the error of the correction for the cell's size.", "At a charge of +2, +1, 0, −1 and −2 it has moved so far that it is really an interstitial beside a vacancy."], "on DD-RSH-CAM": ["Our DFT code then relaxed the perfect cell and nine of the defect's structures in DD-RSH-CAM, on the same lattice. The perfect cell's atoms hardly moved. The valence-band top is the perfect cell's highest level, moved by DD-RSH-CAM's step from its k-point to the true top, and the gap of 1.8 eV is DD-RSH-CAM's by our DFT code. DD-RSH-CAM's share of exact exchange falls from 100% at short range to 11% at long range, which is the inverse of the crystal's electronic permittivity, and is half way between at 0.3 Å.", "At each structure's end our DFT code searched for a lower electronic state, with the net spin free. The atoms were held in that search, so it can miss a state that is lower only once they have moved. For the states that count it found none more than 0.03 eV lower.", "With r²SCAN, VASP also relaxed the states that are stable or nearly so in a larger supercell, of 128 atoms whose images lie 13.5 Å apart, and corrected them likewise. That changed their energies by −0.06 eV at +2, −0.02 eV at +1, +0.05 eV at 0, −0.13 eV at −1 and −0.23 eV at −2. In that cell they and the perfect crystal were last relaxed with four k-points in place of one, which by itself changed their energies by up to 0.16 eV. DD-RSH-CAM wasn't run in that cell, and its energies at those charges are given the same changes. A still larger cell might move a level by up to as much again, either way. Any other charge takes the change of the nearest one that was repeated, or of that one's earlier structure where the larger cell chose another.", "As the Fermi level rises through the gap, the defect's charge goes from +2 to +1, then 0, then −1, then −2. (+2/+1) lies 0.16 eV above the valence-band top and 1.63 eV below the conduction-band bottom. (+1/0) lies 0.73 eV above the valence-band top and 1.06 eV below the conduction-band bottom. (0/−1) lies 1.24 eV above the valence-band top and 0.56 eV below the conduction-band bottom. (−1/−2) lies 1.76 eV above the valence-band top and 0.04 eV below the conduction-band bottom.", "Counting from the valence-band top, the study from r²SCAN's energies, in HSE06's gap of 1.8 eV, has (+2/+1) at 0.20 eV; (+1/0) at 0.77 eV; (0/−1) at 1.28 eV; (−1/−2) at 1.82 eV. That puts (+2/+1) 1.63 eV, (+1/0) 1.06 eV, (0/−1) 0.55 eV and (−1/−2) 0.01 eV below HSE06's conduction-band bottom.", "At a charge of +2, it has 3 B at 2.17 to 2.20 Å and 6 As at 2.46 to 2.63 Å, where B had 4 As at 2.07 Å (of which 1 As is now 4.02 Å away), and lies 2.0 Å off the site. At a charge of +1, with one unpaired electron and 30% of the atoms' spin on one Ta, it has 3 B at 2.16 to 2.20 Å and 6 As at 2.46 to 2.62 Å, where B had 4 As at 2.07 Å (of which 1 As is now 4.01 Å away), and lies 2.0 Å off the site. At a charge of 0, it has 3 B at 2.12 to 2.24 Å and 5 As at 2.46 to 2.57 Å, where B had 4 As at 2.07 Å (of which 1 As is now 4.02 Å away), and lies 2.0 Å off the site. At a charge of −1, with one unpaired electron, it has 3 B at 2.12 to 2.23 Å and 5 As at 2.46 to 2.58 Å, where B had 4 As at 2.07 Å (of which 1 As is now 4.01 Å away), and lies 2.0 Å off the site. At a charge of −2, it has 3 B at 2.11 to 2.28 Å and 4 As at 2.46 to 2.54 Å, where B had 4 As at 2.07 Å (of which 1 As is now 4.03 Å away), and lies 2.1 Å off the site.", "The defect's own relaxation in DD-RSH-CAM gained 0.01 eV at +2, 0.01 eV at +1, 0.02 eV at 0, 0.01 eV at −1, 0.02 eV at −2, 0.02 eV at −3 and 0.02 eV at −4.", "At a charge of +1 the defect can capture an electron from the conduction-band bottom, which frees 1.06 eV. The atoms then move, by 1.3 amu^½ Å in mass-weighted distance, and give 0.08 eV to phonons. They relax too little within the cell for the phonons' energy to be told from noise. Any error in DD-RSH-CAM's gap passes into these energies. This isn't the light of a transition within Ta's own d or f shells, which wasn't calculated. This hybrid's light, as it's calculated here, wasn't checked against measurement. In r²SCAN a larger supercell with four k-points makes the relaxation energy 89% lower. If the defect's level is nearly degenerate, those four can hide a real Jahn–Teller distortion, and that cell's value may itself be too low. Neither cell's value is known to be right. This capture's own is the first cell's, so it and the distance, Huang–Rhys factor, barrier and emission that go with it can't be trusted. The zero-phonon line doesn't depend on it.", "Where Ta has a partly filled d or f shell, its levels are less sure, since its starting structures and spins come from semilocal functionals, and a hybrid too can misplace such a shell. That near the valence-band top, and at so high a charge, (+2/+1) may not lie in the gap at all, given the error of the correction for the cell's size. That near the conduction-band bottom, and at so high a charge, (−1/−2) may not lie in the gap at all, given the error of the correction for the cell's size.", "At a charge of +2, +1, 0, −1 and −2 it has moved so far that it is really an interstitial beside a vacancy."]}, "run_times": ["HSE06 single point, with a search for lower states, in our DFT code, 2 runs (54 atoms): 76 to 112 s each on 8 vCPUs (AMD EPYC, Intel Xeon).", "HSE06 relaxation, with a search for lower states, in our DFT code, 10 runs (54 atoms): 43 to 1,374 s each on 8 vCPUs (AMD EPYC, Intel Xeon).", "HSE06 band edges of the host in our DFT code (2 atoms): 4 s on 16 vCPUs (AMD EPYC).", "DD-RSH-CAM single point, with a search for lower states, in our DFT code, 2 runs (54 atoms): 85 to 206 s each on 8 vCPUs (AMD EPYC, Intel Xeon).", "DD-RSH-CAM relaxation, with a search for lower states, in our DFT code, 10 runs (54 atoms): 68 to 1,028 s each on 8 vCPUs (AMD EPYC, Intel Xeon).", "DD-RSH-CAM band edges of the host in our DFT code (2 atoms): 4 s on 16 vCPUs (AMD EPYC).", "HSE06 single point of a reference in our DFT code, 2 runs (1 to 12 atoms): 13 to 18 s each on 8 vCPUs (AMD EPYC).", "r²SCAN single point, with a search for lower states, in our DFT code, 6 runs (54 atoms): 49 to 223 s each on 8 vCPUs (Intel Xeon).", "r²SCAN single point of a reference in our DFT code, 2 runs (1 to 12 atoms): 3 to 4 s each on 8 vCPUs (AMD EPYC).", "G₀W₀ of the host in our DFT code (2 atoms): 21 s on 16 vCPUs (Intel Xeon).", "G₀W₀ of a doped supercell in our DFT code, 3 runs (54 atoms): 25 to 33 s each on 16 vCPUs (AMD EPYC, Intel Xeon)."]}